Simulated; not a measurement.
{"formula": "InHfF5", "space_group": "P2_1/c", "property": "relaxed structure and formation energy", "method": {"name": "r²SCAN", "program": "dft", "known_error": "On oxides and halides in our tests, it missed measured formation enthalpies by 0.07 eV per atom and volumes by 1% on average. Its competing phases and elements may have used any of our builds. Put on one zero, their energies agreed within 0.13 meV per atom in nine of ten, but about one magnetic run in fifty ended in another state."}, "notes": ["A learned potential took the relaxation's first steps, and DFT finished it. No distortion of lower symmetry was looked for, except any that an order of spins or orbitals brings, so the crystal may be unstable against one.", "The values with spin–orbit coupling rest on a further run, with no atom moved. All the others leave it out.", "The hull is built from a list of measured and predicted phases of these elements, in the same method. Most of those were relaxed by a learned potential and then loosely by DFT, which in a few left the potential's cell as it was.", "In our tests the cohesive energies of 22 transition metals missed by 0.4 eV per atom on average, and a compound carries its elements' errors in proportion.", "A label such as F1 counts that element's sites, in the structure's order.", "The formation energy is relative to tetragonal In, hcp Hf and F₂ molecules.", "Our list of phases has no other structure of this formula, so none was compared.", "The gap of a halide in r²SCAN is typically 25 to 35% too narrow, by our tests."], "structure": {"cell": {"a": 7.434, "b": 7.894, "c": 7.834, "beta": 114.32}, "sites": [["In", "4e", 0.0187, 0.0992, 0.2963], ["Hf", "4e", 0.4856, 0.6635, 0.6608], ["F", "4e", 0.1942, 0.7077, 0.5872], ["F", "4e", 0.2308, 0.2218, 0.6763], ["F", "4e", 0.3271, 0.0128, 0.9391], ["F", "4e", 0.4705, 0.7124, 0.9249], ["F", "4e", 0.4801, 0.5626, 0.2023]], "relaxed_in": "r²SCAN", "before_relaxation": {"source": "a guess, made by putting other elements into another crystal's structure, and relaxing or resizing it with learned potentials", "space_group": "P2_1/c", "cell": {"a": 7.407, "b": 7.889, "c": 7.826, "beta": 113.79}, "sites": [["In", "4e", 0.0192, 0.0949, 0.3093], ["Hf", "4e", 0.4872, 0.6635, 0.6613], ["F", "4e", 0.1965, 0.7091, 0.5937], ["F", "4e", 0.227, 0.217, 0.6773], ["F", "4e", 0.326, 0.0093, 0.9386], ["F", "4e", 0.477, 0.7118, 0.9277], ["F", "4e", 0.4857, 0.5636, 0.2048]]}}, "values": {"formation_energy_eV_per_atom": -3.444, "energy_above_hull_meV_per_atom": 7, "cohesive_energy_eV_per_atom": 5.32, "band_gap_eV": 3.52, "gap_is_direct": false, "least_direct_gap_eV": 3.59, "density_g_per_cm3": 6.16, "volume_Å3_per_atom": 14.96, "magnetic_order": "none", "formation_energy_with_spin_orbit_eV_per_atom": -3.439, "band_gap_with_spin_orbit_eV": 3.5, "least_direct_gap_with_spin_orbit_eV": 3.57, "dimensions_of_bonding": 3, "is_polar": false, "nearest_neighbours_Å": {"Hf–F": 2.02, "In–F": 2.57}, "neighbours": {"In": "5 F at 2.57 to 2.90 Å [1 more F at 3.20 Å]", "Hf": "8 F at 2.02 to 2.21 Å [HfF₈ triangular dodecahedron]", "F1": "1 Hf at 2.03 Å and 2 In at 2.62 and 2.89 Å", "F2": "1 Hf at 2.02 Å and 2 In at 2.57 and 2.90 Å", "F3": "2 Hf at 2.16 and 2.21 Å (115° apart) and 1 In at 2.62 Å", "F4 and F5": "2 Hf at 2.04 to 2.19 Å (159 to 161° apart)"}, "shortest_distances_of_other_pairs_Å": {"In–In": 3.67, "Hf–Hf": 3.67}, "lowest_mixture_of_other_formulas": [{"formula": "InHf3F15", "space_group": "R-3c", "share_of_atoms": 0.905, "formation_energy_eV_per_atom": -3.815, "structure_is_by_analogy": true}, {"formula": "In", "share_of_atoms": 0.095}], "energy_above_that_mixture_meV_per_atom": 7}, "notes_on_the_results": {"notes": ["Through its 5 F, In shares edges with 2 In and 1 Hf, and corners with 4 Hf. Through its 8 F, Hf shares edges with 1 In and 1 Hf, and corners with 4 In and 4 Hf.", "No moments survive from a start with parallel spins.", "The band gap is indirect, from a point near k = (0.46, 0.25, −0.04) to a point near k = (0.08, 0, −0.2). The least direct gap lies at the zone-boundary point k = (0.5, 0, 0). Here k is in the reciprocal axes of the conventional cell."]}, "run_times": {"relaxation_and_ground_state": ["The learned potential PET-MAD, first guess at the structure, which DFT may not use (28 atoms): 18 s on 4 vCPUs (AMD EPYC).", "r²SCAN single point (28 atoms, 24 k-points, spin-polarised): 12 s on 16 vCPUs (AMD EPYC).", "r²SCAN single point (28 atoms, 16 k-points): 14 s on 4 vCPUs (AMD EPYC).", "r²SCAN relaxation, 2 runs (28 atoms): 16 s (90 k-points, 2 steps) and 21 s (24 k-points, 9 steps) on 16 vCPUs (AMD EPYC).", "r²SCAN single point with band energies, 4 runs (28 atoms, 3×3×3 k-mesh): from 8 s (bands at 10 k-points) to 16 s (bands at 48 k-points) on 16 vCPUs, summing to 48 s.", "r²SCAN+SOC single point with band energies (28 atoms, 16 k-points, bands at 16 k-points): 27 s on 16 vCPUs (AMD EPYC).", "Together these used 35 vCPU-minutes."]}}